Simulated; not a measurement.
{"formula": "VO(PO4)", "space_group": "Cc", "property": "surface energy and band edges", "of": {"face": "(0 2 1)", "terminations": ["O, with VO at 0.50 Å beneath it as cut", "O, with O at 0.60 Å, O at 0.78 Å and O at 0.94 Å beneath it as cut"]}, "method": {"name": "r²SCAN on a slab", "program": "dft"}, "notes": ["The cut parts a slightly buckled plane of atoms, and a face that ends in the whole plane can have very different values.", "The cut breaks 5.6 V–O (1.86 to 1.89 Å) and 1.9 P–O (1.53 Å) bonds per nm², for the two new faces together.", "The slab's two sides differ, so its energy and stress are their means, and any pair of numbers is in the order of the terminations.", "The slab is bare and stoichiometric. A learned potential (PET-OMat) chose its cut.", "The remaining notes are on the crystal's structure and ground state.", "In our tests on thirteen oxides of pentavalent V, the gap in r²SCAN was from 13% narrower than the measured one to 30% wider, and more often wider."], "caution": "Some of these results are doubtful; see the notes after them.", "values": {"mean_surface_energy_J_per_m2": null, "ionisation_energy_eV": null, "electron_affinity_eV": null}, "structure": {"cell": {"a": 7.241, "b": 6.946, "c": 7.253, "beta": 116.2}, "sites": [["V", "4a", 0, 0.2308, 0], ["P", "4a", 0.2084, 0.3753, 0.7094], ["O", "4a", 0.0482, 0.4936, 0.0433], ["O", "4a", 0.0989, 0.2445, 0.7983], ["O", "4a", 0.1932, 0.1548, 0.1932], ["O", "4a", 0.3059, 0.2461, 0.6056], ["O", "4a", 0.3739, 0.4956, 0.8789]], "relaxed_in": "r²SCAN", "starting_structure": "a calculated one from the Materials Project", "slab": {"atoms": 84, "thickness_A": 18.4, "surface_cell": {"a": 7.24, "b": 7.39, "gamma": 93.2}}}, "ground_state": {"method": "r²SCAN", "program": "dft", "energy_above_hull_meV_per_atom": 0, "magnetic_order": "none"}, "notes_on_the_results": {"notes": ["As cut, the slab has an electric field inside, from a polar cut or from charge that passes between its sides, and it wasn't relaxed. Another termination of this face needn't have one. Such a field tilts a slab's levels, and makes its energy depend on its thickness. So its figures are unreliable, and none is given as a value."], "on_the_method": {"known_error": "None applies, since it gives no value."}}, "run_times": {"this_property": ["The learned potential PET-OMat, first guess at the structure, which DFT may not use (14 atoms): 14 s on 4 vCPUs (Intel Xeon).", "The learned potential PET-OMat, screening and relaxations of candidate slabs, 6 runs (at most 128 atoms): from 2.6 min (1 face) to 9.0 min (12 faces) on 16 vCPUs, summing to 29 min.", "r²SCAN single point, 19 runs: from 9 s (28 atoms, 36 k-points) to 8.8 min (140 atoms, 48 k-points, cell with vacuum) on 16 vCPUs (AMD EPYC), summing to 40 min.", "r²SCAN single point, 7 runs: from 10 s (14 atoms, 60 k-points) to 34 s (42 atoms, 9 k-points, cell with vacuum) on 4 vCPUs (AMD EPYC), summing to 2.1 min.", "r²SCAN single point, 2 runs (14 atoms): 12 s (63 k-points) and 2.4 min (1,232 k-points) on 4 vCPUs (Intel Xeon).", "r²SCAN relaxation in a fixed cell, 2 runs (9 k-points, cell with vacuum): 27 s (42 atoms, 7 steps) and 46 s (70 atoms, 8 steps) on 16 vCPUs (AMD EPYC).", "r²SCAN single point with band energies (70 atoms, 9 k-points, bands at 20 k-points, cell with vacuum): 52 s on 16 vCPUs (AMD EPYC).", "r²SCAN single point with band energies, 2 runs (14 atoms, bands at 1 k-point): 7 s (45 k-points) and 11 s (75 k-points) on 4 vCPUs (AMD EPYC).", "HSE06 single point with band energies (14 atoms, 75 k-points, bands at 1 k-point): 15 s on 16 vCPUs (AMD EPYC).", "HSE06 single point (42 atoms, 4 k-points, cell with vacuum): 33 s on 16 vCPUs (AMD EPYC).", "Together these used 20 vCPU-hours.", "These runs were for 8 cuts of its faces together."]}}